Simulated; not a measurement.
{"material": "amorphous Ta₄₄W₃₃Nb₂₃ oxide", "family": "optical oxide films and glasses", "design": {"base": "Ta", "second": "Nb", "second_percent": 23, "third": "W", "third_percent": 33, "fourth": null, "fourth_percent": 0}, "nominal_atomic_percent": {"Nb": 6.28, "O": 72.71, "Ta": 12.01, "W": 9.0}, "method": "One cell of this glass, which learned potentials quenched from the melt and DFT then relaxed. One cell's values scatter about the glass's. Springs kept the hot anions from pairing. So fast a quench leaves more disorder than a real glass has, and the composition may really crystallise or unmix. VASP then calculated the cells in r²SCAN+rVV10 at one k-point, without spin. A cell counts as relaxed if no force is over 0.15 eV/Å. A learned potential proposes how the ions follow a strain or a field, and directions in which it slides are pinned. That can leave one cell's modulus a fifth too high. The moduli are Voigt's averages, an upper bound. Neighbours are counted within 1.32 times the cation's usual distance to its three nearest anions, and their means are over the cations. The mean bond length averages each kind of bond's median. The formation energy is from the elements' crystals and molecules, whose runs had their own cutoff and k-meshes, with no correction. The electrons' responses are plain r²SCAN's. The spectrum is of independent electrons on a finer mesh, with the empty bands raised by HSE06's shift. Tauc's line is fitted where α is 30,000 to 200,000 per cm, and no gap is given where it ends well below the cells' lowest transitions. The index is at 633 nm, from ε∞ in a finite field, with that spectrum's dispersion.", "check_against_measurements": {"summary": "Against measurements on dense films and bulk glasses of oxides and oxynitrides, this method's mean error, and its root-mean-square error in a change, were: density 1% low and 5% (45 cases); Young's modulus 18% low and 21% (29 cases); index 1% high and 3% (34 cases); dielectric constant κ 3% low and 37% (76 cases); Tauc gap 13% low and 23% (31 cases, and 1 with no value). Over amorphous materials of all sorts, they were 1% high and 2% for 50 bond lengths, and 1% high and 13% for 53 coordination numbers. No formation energy or thermal conductivity was compared.", "properties": {"density": {"bar": "met", "least_change_taken_as_resolved": "12%"}, "Young's modulus": {"bar": "missed, with an error in a change of 21% (23% among films), against a bar of 11% and 64% for predicting no change", "least_change_taken_as_resolved": "26%"}, "refractive index": {"bar": "missed, with an error in a change of 4.1% among films, against a bar of 3.5% and 19% for predicting no change", "least_change_taken_as_resolved": "7%"}, "dielectric constant κ": {"bar": "missed, with an error in a change of 37% (45% among films), against a bar of 15% and 90% for predicting no change", "least_change_taken_as_resolved": "57%"}, "Tauc gap": {"bar": "missed, with an error in a change of 23%, against a bar of 9% and 39% for predicting no change", "least_change_taken_as_resolved": "26%"}, "mean bond length": {"bar": "missed, with an error in a change of 2.7% among films, against a bar of 2% and 22% for predicting no change", "least_change_taken_as_resolved": "4%"}, "mean coordination number": {"bar": "missed, with an error in a change of 13% (15% among films), against a bar of 10% and 69% for predicting no change", "least_change_taken_as_resolved": "17%"}}}, "atoms_in_the_cell": {"Nb": 6, "O": 72, "Ta": 12, "W": 9}, "density_g_per_cm3": 6.017, "youngs_modulus_gpa": 58.015, "mean_coordination": 5.407, "mean_bond_length_angstrom": 1.932, "formation_energy_ev_per_atom": -2.674, "static_dielectric_constant": 18.062, "refractive_index": 2.044, "tauc_gap_ev": 4.158, "bulk_modulus_gpa": 45.278, "shear_modulus_gpa": 22.548, "electronic_dielectric_constant": 3.967, "hse06_gap_between_levels_at_gamma_ev": 4.144, "failures": [], "structure_from_the_learned_potential": {"cubic_cell_side_angstrom": 11.604, "positions_angstrom": {"Nb": [[9.613, 3.289, 11.571], [0.14, 5.7, 2.307], [2.897, 2.291, 5.781], [6.691, 9.147, 7.055], [0.552, 0.103, 4.103], [9.346, 1.832, 3.081]], "O": [[2.198, 10.925, 9.24], [0.47, 7.222, 3.454], [7.982, 4.091, 0.743], [10.372, 10.809, 2.911], [9.464, 4.887, 10.382], [9.861, 8.666, 4.245], [0.803, 9.13, 1.026], [11.484, 3.278, 11.24], [4.887, 1.696, 5.546], [9.082, 5.135, 7.336], [3.22, 4.866, 9.988], [11.128, 0.587, 5.689], [7.314, 9.932, 11.439], [3.162, 0.781, 7.062], [7.777, 9.843, 5.429], [7.786, 9.395, 2.598], [5.259, 0.272, 0.256], [7.328, 3.638, 8.891], [4.328, 2.414, 2.015], [10.909, 6.373, 5.733], [10.349, 4.472, 1.542], [9.524, 10.582, 8.796], [5.326, 7.748, 3.396], [0.681, 5.589, 9.538], [6.121, 7.673, 5.886], [6.499, 7.512, 0.602], [0.744, 9.867, 4.588], [7.06, 0.965, 10.086], [4.822, 8.862, 7.829], [4.867, 5.368, 4.992], [9.334, 1.758, 1.223], [5.25, 5.783, 8.159], [2.487, 6.067, 7.589], [1.193, 2.701, 6.356], [8.392, 0.377, 3.884], [8.215, 8.252, 7.637], [10.486, 9.127, 6.662], [2.137, 0.902, 4.565], [3.727, 3.494, 7.224], [1.405, 4.552, 2.979], [9.13, 1.828, 7.447], [4.682, 2.655, 10.668], [7.684, 5.538, 5.196], [4.728, 9.568, 10.599], [3.258, 3.39, 4.247], [5.519, 10.69, 6.205], [2.575, 0.854, 11.475], [9.879, 5.664, 3.548], [8.956, 6.832, 1.262], [9.054, 8.121, 10.157], [9.278, 2.175, 10.086], [9.823, 9.602, 0.725], [10.716, 6.932, 8.235], [2.524, 8.126, 9.366], [0.075, 8.916, 9.109], [11.126, 1.796, 3.426], [2.49, 3.523, 0.725], [3.821, 8.008, 1.115], [0.924, 5.722, 0.643], [0.078, 0.987, 8.438], [6.792, 5.836, 2.819], [0.996, 11.527, 2.2], [8.477, 3.459, 3.364], [4.73, 11.425, 8.821], [4.277, 5.422, 1.951], [10.285, 3.394, 5.579], [6.905, 10.168, 8.663], [1.789, 2.597, 9.775], [11.111, 3.59, 8.195], [1.165, 7.999, 6.653], [6.512, 1.395, 7.62], [0.031, 11.534, 11.222]], "Ta": [[8.445, 8.411, 0.237], [1.07, 7.346, 8.419], [3.219, 3.956, 2.46], [6.22, 10.892, 10.305], [11.023, 2.041, 6.94], [9.59, 5.101, 5.468], [1.476, 4.219, 10.789], [11.553, 8.181, 5.124], [8.508, 5.181, 2.174], [10.302, 5.143, 8.766], [1.214, 0.731, 9.909], [3.691, 9.616, 9.112]], "W": [[11.431, 10.502, 1.167], [6.174, 6.382, 4.63], [9.928, 8.977, 8.379], [5.018, 0.586, 6.967], [3.746, 4.991, 8.246], [7.894, 2.047, 8.798], [5.132, 7.114, 1.702], [4.124, 1.647, 0.316], [8.72, 10.067, 3.88]]}}, "structure_relaxed_by_dft": {"cubic_cell_side_angstrom": 11.517, "positions_angstrom": {"Nb": [[9.547, 3.251, 0.05], [0.189, 5.805, 2.178], [2.834, 2.29, 5.716], [6.654, 9.155, 7.087], [0.687, 11.474, 4.013], [9.543, 2.06, 3.453]], "O": [[2.108, 10.75, 9.145], [0.611, 7.217, 3.406], [7.913, 4.172, 0.744], [10.407, 10.658, 2.939], [9.423, 4.785, 10.232], [9.784, 8.581, 4.265], [0.615, 8.846, 0.927], [11.417, 3.136, 11.219], [4.809, 1.649, 5.46], [8.959, 4.922, 7.037], [3.208, 4.8, 9.96], [11.016, 0.457, 5.526], [7.177, 9.946, 11.429], [3.083, 0.824, 7.083], [7.868, 9.983, 5.608], [7.656, 9.514, 2.838], [5.134, 0.273, 0.37], [7.444, 3.645, 8.827], [4.267, 2.382, 2.109], [10.876, 6.159, 5.606], [10.281, 4.654, 1.372], [9.472, 10.494, 8.744], [5.122, 7.758, 3.273], [0.62, 5.392, 9.348], [6.031, 7.852, 5.727], [6.399, 7.489, 0.489], [0.847, 9.688, 4.605], [6.885, 1.046, 10.087], [4.81, 8.757, 7.833], [5.015, 5.358, 5.007], [9.311, 2.044, 1.559], [5.291, 5.693, 8.152], [2.519, 5.974, 7.53], [1.096, 2.611, 6.206], [8.565, 0.548, 3.992], [8.13, 8.154, 7.592], [10.458, 9.023, 6.628], [2.234, 0.84, 4.515], [3.716, 3.41, 7.197], [1.318, 4.539, 2.88], [9.022, 1.639, 7.396], [4.647, 2.632, 10.64], [7.803, 5.958, 4.99], [4.632, 9.467, 10.581], [3.189, 3.507, 4.278], [5.45, 10.633, 6.195], [2.514, 0.787, 11.366], [9.968, 5.79, 3.377], [8.89, 6.984, 1.299], [8.962, 8.052, 10.044], [9.188, 2.056, 10.119], [9.61, 9.652, 0.747], [10.571, 6.802, 8.12], [2.492, 7.961, 9.339], [0.045, 8.728, 9.11], [11.317, 1.737, 3.301], [2.476, 3.347, 0.707], [3.67, 7.88, 0.967], [1.049, 5.648, 0.502], [0.059, 0.858, 8.32], [6.678, 5.933, 2.685], [1.139, 11.205, 2.141], [8.521, 3.815, 3.538], [4.635, 11.325, 8.818], [4.204, 5.36, 1.869], [10.09, 3.1, 5.283], [6.86, 10.167, 8.671], [1.754, 2.525, 9.635], [10.966, 3.461, 7.984], [1.154, 7.857, 6.634], [6.372, 1.485, 7.635], [11.507, 11.403, 11.153]], "Ta": [[8.291, 8.409, 0.175], [1.041, 7.178, 8.383], [3.144, 3.927, 2.446], [6.04, 10.881, 10.302], [10.896, 1.843, 6.852], [9.482, 4.96, 5.192], [1.446, 4.149, 10.689], [11.465, 8.021, 5.102], [8.447, 5.293, 2.136], [10.121, 5.006, 8.549], [1.185, 0.675, 9.843], [3.616, 9.482, 9.074]], "W": [[11.314, 10.323, 1.154], [6.136, 6.538, 4.511], [9.841, 8.874, 8.329], [4.926, 0.623, 6.944], [3.77, 4.91, 8.221], [7.846, 1.993, 8.786], [5.022, 7.062, 1.59], [4.004, 1.672, 0.381], [8.75, 10.11, 4.016]]}}, "run_times": ["melt and quench on the learned potential PET-MAD-S 1.6 (with VASP's single points, to correct its pressure), 6 runs (99 atoms): 6,973 to 14,749 s each on 4 vCPUs (AMD EPYC).", "r²SCAN+rVV10 relaxation in VASP, 6 runs (99 atoms): 813 to 7,604 s each on 16 vCPUs (AMD EPYC, Intel Xeon).", "r²SCAN response to a field in VASP, 4 runs (99 atoms): 3,031 to 4,730 s each on 16 vCPUs (AMD EPYC, Intel Xeon).", "r²SCAN+rVV10 force constants in VASP, 4 runs (99 atoms): 703 to 1,380 s each on 16 vCPUs (AMD EPYC, Intel Xeon).", "r²SCAN+rVV10 elastic constants in VASP, 5 runs (99 atoms): 1,314 to 3,713 s each on 16 vCPUs (AMD EPYC, Intel Xeon).", "HSE06 levels in VASP, 4 runs (99 atoms): 272 to 369 s each on 16 vCPUs (AMD EPYC, Intel Xeon).", "r²SCAN optical spectrum in VASP, 4 runs (99 atoms): 906 to 1,223 s each on 16 vCPUs (AMD EPYC).", "r²SCAN+rVV10 elastic constants in VASP, with no result: 2,457 s on 16 vCPUs (AMD EPYC).", "r²SCAN response to a field in VASP (again, by damped steps, as the Born charges had missed their sum rule) (99 atoms): 6,957 s on 16 vCPUs (AMD EPYC)."]}